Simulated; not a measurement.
{"formula": "Ca4GdO(BO3)3", "space_group": "Cm", "property": "the electronic and static permittivities, Born charges and optical vibrations at Γ", "method": {"name": "the dielectric response, starting from the crystal as relaxed in r²SCAN", "program": "our DFT code", "run_in": "PBEsol", "as_run": ["Perturbation theory here doesn't take r²SCAN with spin, so the crystal was relaxed again in PBEsol. Its cell is then 1.3% smaller, and its gap on the k-mesh is 3.57 eV."], "by_quantity": ["birefringence: PBEsol, of the electrons alone, at long wavelengths, on the crystal relaxed again in that; in size", "electronic permittivity, static permittivity: PBEsol, on the crystal relaxed again in that", "refractive index: PBEsol, of the electrons alone, at long wavelengths, on the crystal relaxed again in that"], "in_general": "Perturbation theory gives the electronic permittivity and Born charges, without dispersion corrections. Where it can't take the ground state's functional, the crystal is relaxed in another. Harmonic vibrations give the ions' part. Against measurements, r²SCAN's electronic permittivity was typically 5% off (HSE06's 2%), at worst 31% high or 66% low, and the top frequency 3%. Across 120 crystals, r²SCAN's static permittivity was typically 4% off below 20, and 21% above. Our DFT code gives the electrons' response and force constants. A repeat uses VASP. Our own scripts take slopes where VASP gives only forces or Berry phases, impose symmetry and sum rules, find the modes, and apply Gonze and Lee's formulas.", "caveats": ["In our tests on other crystals, without a U, PBEsol's electronic permittivity was typically 10% above measurement, and more at narrow gaps."]}, "notes": ["Our DFT code calculated the response to a field and the vibrations at Γ by perturbation theory in PBEsol, for the relaxed crystal, in its magnetic order."], "values": {"electronic_permittivity": 3.31, "static_permittivity": 11.4, "refractive_index": 1.82, "birefringence": 0.034, "lowest_optical_vibration_at_Γ_in_cm⁻¹": 37, "highest_vibration_at_Γ_without_the_longitudinal_shift_in_cm⁻¹": 1333, "highest_vibration_at_Γ_with_the_longitudinal_shift_in_cm⁻¹": 1340}, "structure": {"cell": {"a": 8.076, "b": 15.999, "c": 3.553, "beta": 101.31}, "sites": [["Ca", "4b", 0, 0.1127, 0], ["Ca", "4b", 0.1228, 0.3174, 0.3295], ["Gd", "2a", 0.3592, 0, 0.6727], ["B", "2a", 0.7341, 0, 0.3733], ["B", "4b", 0.3095, 0.1944, 0.7552], ["O", "2a", 0.1855, 0, 0.0923], ["O", "2a", 0.5599, 0, 0.2767], ["O", "4b", 0.1522, 0.1718, 0.5575], ["O", "4b", 0.3201, 0.4253, 0.4213], ["O", "4b", 0.328, 0.2689, 0.9504], ["O", "4b", 0.4474, 0.1429, 0.7528]], "relaxed_in": "r²SCAN", "starting_structure": "a measured one from the Crystallography Open Database"}, "notes_on_the_results": {"notes": ["Perturbation theory here doesn't take r²SCAN with spin, so the crystal was relaxed again in PBEsol. Its cell is then 1.3% smaller, and its gap on the k-mesh is 3.57 eV. In our tests on other crystals, without a U, PBEsol's electronic permittivity was typically 10% above measurement, and more at narrow gaps.", "Electronic permittivity ε∞, with the ions held: 3.33 along b, and from 3.24 to 3.36 in the plane of a and c, with a mean of 3.31. Well below the gap and above the vibrations, the mean gives a refractive index of 1.820, and the birefringence is 0.034.", "Born charges in e, as means over directions, with their range over an element's sites: Ca +2.41 to +2.47, Gd +3.77, B +1.92 to +2.10, O −2.38 to −1.87.", "Static permittivity, with the ions free and the cell held: 13.1 along b, and from 9.31 to 11.9 in the plane of a and c, with a mean of 11.4. Of the 8.13 that the ions add to the mean, 1.28 comes from the vibration at 127 cm⁻¹ (kinetic energy 50% O and 38% Ca), 0.82 from that at 312 cm⁻¹ (56% O and 36% Ca) and 0.75 from that at 244 cm⁻¹ (75% O, 12% Ca and 10% B). The lowest vibration that adds 0.1 or more is at 92 cm⁻¹ (52% Gd, 27% O and 18% Ca), and adds 0.41. The polar vibrations' mean frequency, weighted by what each adds and taken over inverse squares, is 177 cm⁻¹. That leaves out those under 92 cm⁻¹, which together add only 0.04.", "Optical vibrations at Γ, without the longitudinal shift, run from 37 to 1333 cm⁻¹, and number 51. The lowest one's kinetic energy is 50% O, 28% Ca and 22% Gd, and the highest one's 70% B and 30% O. With the field that a long polar wave brings, the highest frequency in any direction is 1340 cm⁻¹."]}, "run_times": {"this_calculation": ["Our DFT code, PBEsol single point (36 atoms, 24 k-points, spin-polarised): 27 s on 4 vCPUs (AMD EPYC).", "Our DFT code, PBEsol single point (36 atoms, 90 k-points, spin-polarised): 46 s on 16 vCPUs (AMD EPYC).", "Our DFT code, PBEsol relaxation (36 atoms, 24 k-points, spin-polarised, 8 steps): 1.8 min on 16 vCPUs (AMD EPYC).", "Our DFT code, PBEsol single point with band energies, 2 runs (36 atoms, 90 k-points, spin-polarised): 81 s (bands at 27 k-points) and 99 s (bands at 67 k-points) on 16 vCPUs (AMD EPYC).", "Our DFT code, PBEsol DFPT Γ-point phonons, permittivity and Born charges with their ground state (36 atoms, 24 k-points, spin-polarised): 49 min on 16 vCPUs (AMD EPYC).", "Together these used 15 vCPU-hours."]}}